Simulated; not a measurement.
{"formula": "VN", "space_group": "Fm-3m", "property": "dilute substitutional solute", "of": {"solute": "B", "on_the_site_of": "N"}, "method": {"name": "r²SCAN supercell, relaxed in a fixed cell and corrected for its strain", "program": "dft", "known_error": "In pure non-magnetic metals, plain r²SCAN missed 22 measured heats of solution by 0.13 eV on average and up to 0.5, 32 changes of volume by 0.6 Å³ and up to 3.8, with transition metals' the worst, and 18 bindings with a vacancy by 0.07 eV and up to 0.2, and all three heats at saturation were 0.3 to 0.7 eV too high; no compound was checked; no magnet was checked in this functional."}, "notes": ["Those differ slightly, which adds to the error of any difference between the runs, and can by itself fail a check.", "One atom of B took the place of one of N in an antiferromagnetic supercell of 88 atoms that repeats every 9.7 Å, and the atoms were relaxed in the fixed cell.", "No site between the atoms was calculated. Each relaxation kept its starting symmetry, so a lower form with less would have been missed. Zero-point motion and the entropy of vibrations are left out.", "The remaining notes are on the crystal's structure and ground state.", "A real form can lie above another if it is made at high pressure or temperature. DFT can also misrank two forms, as r²SCAN puts rutile above anatase, and hcp Co above bcc.", "r²SCAN can give a metal moments that are too large, or that the real one lacks, and can choose the wrong order."], "caution": "The crystal's structure or ground state is in some doubt; see the notes after the results.", "values": {"replaces": "N", "heat_of_solution_from_its_element_eV": 0.41, "chemical_potential_of_the_replaced_atom_for_that_heat_from_its_element_eV": -1.58, "heat_of_solution_at_saturation_eV": 1.59, "change_of_volume_Å3_per_solute_atom": 0.7}, "structure": {"cell": {"a": 4.148}, "sites": [["V", "4a", 0, 0, 0], ["N", "4b", 0.5, 0.5, 0.5]], "relaxed_in": "r²SCAN", "starting_structure": "a measured one from the Crystallography Open Database"}, "ground_state": {"method": "r²SCAN", "program": "dft", "energy_above_hull_meV_per_atom": 132, "magnetic_order": "antiferromagnetic"}, "notes_on_the_results": {"notes": ["Its heat of solution on N is 0.41 eV, counted from α-rhombohedral B (space group R-3m). That is for the growth of the host that favours the solute most, with a chemical potential, counted from the element at 0 K, of −1.58 eV for N, in equilibrium with solid V₃N₂ (structure by analogy). At saturation the heat on N is 1.59 eV, with chemical potentials, counted from the elements at 0 K, of −1.18 eV for B and −1.58 eV for N, in equilibrium with solid V₃N₂ (structure by analogy) and solid BN from the Materials Project. The higher that is, the less dissolves there. The other elements' sites weren't calculated, and may be cheaper.", "Relaxing moves the nearest atoms: 6 V by between 0.09 Å inwards and 0.02 Å outwards. By the cell's stress and the host's bulk modulus, each atom of B would swell the crystal by 0.7 Å³, or 8% of a mean atom's volume. The B has next to no moment.", "The remaining notes are on the crystal's structure and ground state.", "The crystal lies 132 meV per atom above another structure of this formula, one from the Materials Project in space group P-6m2.", "In its magnetic order, a distortion strains the crystal by up to 2.0%, which is averaged out in the structure that is given."]}, "run_times": {"this_property": ["Choice of a supercell: 2 s on 16 vCPUs (AMD EPYC).", "r²SCAN single point, 4 runs (spin-polarised): from 24 s (4 atoms, 4,620 k-points) to 8.0 min (88 atoms, 210 k-points) on 16 vCPUs (AMD EPYC), summing to 9.4 min.", "r²SCAN relaxation in a fixed cell (88 atoms, 3×3×3 k-mesh, spin-polarised, 8 steps): 30 min on 16 vCPUs (AMD EPYC).", "r²SCAN relaxation in a fixed cell (88 atoms, 3×3×3 k-mesh, spin-polarised, 5 steps): 2.0 min on 16 vCPUs (AMD EPYC).", "Together these used 11 vCPU-hours.", "Its runs, timed or not, include those on the perfect crystal, but not any shared ones behind its elements' energies and its competing phases."]}}